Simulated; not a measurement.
{"formula": "C6H16Cl2N12O", "space_group": "Cmc2_1", "property": "effective masses", "method": {"name": "r²SCAN+rVV10 without spin–orbit coupling or phonons, as the bare bands' conductivity masses, averaged over each edge's carriers at 300 K", "program": "The DFT code and BoltzTraP2 26.3.1"}, "notes": ["A carrier's mass is the harmonic mean over directions.", "The distance to the next band is the least at one k-point, among the states within 0.1 eV of the edge.", "Values are capped at 50 mₑ. A heavier mass is only rough, and the interpolation's noise can make it far too light.", "The calculated cell is nearly 2 copies of a smaller one. That folds the bands, so the next band can be the same one, brought from another wavevector.", "The remaining notes are on the crystal's structure and ground state.", "In a crystal of molecules, the gap in r²SCAN+rVV10 was typically 35 to 45% narrower than by G₀W₀ in our tests."], "caution": "Some of these results are doubtful; see the notes after them.", "structure": {"cell": {"a": 16.577, "b": 12.138, "c": 6.799}, "sites": [["C", "8b", 0.1949, 0.0859, 0], ["C", "8b", 0.1967, 0.1086, 0.4987], ["C", "8b", 0.1943, 0.4907, 0.1006], ["H", "4a", 0, 0.2635, 0.7194], ["H", "4a", 0, 0.3251, 0.917], ["H", "8b", 0.0895, 0.4204, 0.1938], ["H", "8b", 0.0897, 0.4358, 0.6937], ["H", "8b", 0.0959, 0.171, 0.9198], ["H", "8b", 0.1018, 0.2032, 0.4047], ["H", "8b", 0.0992, 0.0104, 0.4096], ["H", "8b", 0.1762, 0.2515, 1.0145], ["H", "8b", 0.1833, 0.2749, 0.5078], ["O", "4a", 0, 0.3375, 0.7748], ["N", "8b", 0.1192, 0.4923, 0.1673], ["N", "8b", 0.1533, 0.177, 0.9706], ["N", "8b", 0.1583, 0.0119, 0.4555], ["N", "8b", 0.1578, 0.2014, 0.4663], ["N", "8b", 0.2287, 0.3912, 0.0704], ["N", "8b", 0.2306, 0.411, 0.5704], ["Cl", "4a", 0, 0.0744, 0.7354], ["Cl", "4a", 0, 0.2823, 0.2335]], "relaxed_in": "r²SCAN+rVV10", "starting_structure": "a measured one from the Crystallography Open Database"}, "values": {"electron_mass_mₑ": 3.0, "electron_masses_by_direction_mₑ": {"along b": 2.6, "along c": 2.7, "along a": 3.9}, "electron_density_of_states_mass_mₑ": 3.6, "effective_density_of_conduction_states_at_300_K_per_cm3": 1.7e+20, "distance_to_the_next_conduction_band_eV": 0.0, "hole_mass_mₑ": 15, "hole_masses_by_direction_mₑ": {"along c": 5.2, "along b": "over 50", "along a": "over 50"}, "hole_density_of_states_mass_mₑ": 15, "effective_density_of_valence_states_at_300_K_per_cm3": 1.4e+21, "distance_to_the_next_valence_band_eV": 0.0}, "ground_state": {"method": "r²SCAN+rVV10", "program": "dft", "energy_above_hull_meV_per_atom": 20, "magnetic_order": "none"}, "notes_on_the_results": {"notes": ["Holes: 5.22 mₑ along c, 110 along b and 220 along a, with a harmonic mean of 14.6. Their density-of-states mass, with all bands and valleys, is 14.7 mₑ. At the edge's own wavevector, the next band lies 0.02 eV lower. Among the states within 0.1 eV of the edge, that vertical distance falls to zero.", "The remaining notes are on the crystal's structure and ground state.", "Its volume ends 5% smaller than in the measured structure from which it began. The calculation leaves out thermal and zero-point expansion."], "on_the_method": {"known_error": "We have no test on crystals of molecules or on bands as narrow as its holes', whose masses depend strongly on the functional, and whose real carriers often hop as small polarons."}}, "run_times": {"this_property": ["r²SCAN+rVV10 single point with band energies, 6 runs (74 atoms, 16 k-points): from 16 s (bands at 2 k-points) to 4.4 min (bands at 320 k-points) on 16 vCPUs, summing to 12 min.", "BoltzTraP2, band interpolation and Boltzmann transport (74 atoms, 18 bands, 230 irreducible k-points): 5 s on 4 vCPUs (AMD EPYC).", "Together these used 3.2 vCPU-hours."]}}